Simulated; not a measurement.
{"material": "amorphous SiO₂/largely crystalline HfO₂ with an oxide layer of 50% Mg and 50% Th", "family": "dipole layers between amorphous silica and largely crystalline hafnia", "design": {"dopant": "Th", "codopant": "Mg", "share": 50}, "added_cations_1e14_per_cm2": {"Mg": 3.63, "Th": 3.63}, "method": "Learned potentials made this structure. NEP89 quenched the two films, and PET-MAD relaxed them, and then, with every mass set to 25 u, melted the middle of the stack at 5000 K, held it at 3200 K for 4.5 ps, cooled it to 1400 K in 9 ps and then to 100 K, and relaxed it. r²SCAN at 500 eV (PAW, Γ point, dipole correction) then relaxed it for up to 12 steps, towards 0.12 eV/Å. Atoms tagged 0 stayed where the potentials put them, and those tagged 2 moved as one body. The undoped stacks' and crystalline oxides' values were calculated beforehand in the DFT code, with the same PAW files. A threshold shift is the vacuum step of a blank, which is the same stack with a layer of HfO₂, less this stack's.", "check_against_measurements": "This method missed its check: for six elements, differences between mean shifts were 0.32 V off, where 0.25 was allowed and predicting no change gives 0.44. That supports a large change's direction, and not its size. The other quantities are unchecked. No measured shift was compared for Th.", "limits": "There is no silicon channel, gate metal or fixed charge, and the layer was put at the interface by hand. The potentials have no explicit long-range electrostatics. PET-MAD's energies favour large dipoles more than r²SCAN's do, so it probably exaggerates differences between layers. The slab's free faces can set its gap. The melt's height is fixed by an assumed volume for each oxide, which the added thickness mostly repeats.", "note": "This is one small glass. Its step scatters from glass to glass by 0.6 to 1.2 V, depending on the layer, so only the mean of many is a prediction. A state's shares are as the DFT code divides it among the atoms, and another division would give other shares.", "zero_of_the_shifts": "The blank only adds HfO₂ to HfO₂, which should shift nothing, yet its vacuum step lies 0.26 ± 0.05 V from that of the stack with no layer, for an unknown cause. So the zero of these shifts is unsure by about that much, and those from the blank were mostly more negative than the measured ones.", "threshold_shift_of_all_cells_V": {"mean": -0.279, "standard_error": 0.066, "cells": 128, "mean_from_the_stack_with_no_layer": -0.014}, "r2SCAN": {"vacuum_step_hafnia_less_silica_eV": -2.459, "slab_gap_eV": 3.839, "highest_filled_state_shares": {"O": 0.95, "Si": 0.03, "Hf": 0.0, "Th": 0.0, "Mg": 0.02}, "lowest_empty_state_shares": {"O": 0.41, "Si": 0.0, "Hf": 0.59, "Th": 0.0, "Mg": 0.0}, "threshold_shift_V": 0.602, "largest_force_left_eV_per_angstrom": 0.049, "dopants": {"Mg": {"effective_coordination_number": 3.89, "oxygen_bond_angstrom": 1.947, "share_of_its_oxygens_on_Si": 0.62, "share_of_its_oxygens_on_Hf": 0.38}, "Th": {"effective_coordination_number": 5.48, "oxygen_bond_angstrom": 2.324, "share_of_its_oxygens_on_Si": 0.67, "share_of_its_oxygens_on_Hf": 0.43}}, "Si_O_Si_bridges": 39, "oxygens_on_one_Si": 18, "O_O_bonds": 0}, "structure_from_the_learned_potentials": {"cell_angstrom": [10.5, 10.5, 29.0], "elements": "O O Si O Si O O O O O Si Si O O O O O O O Si O O Si O O O O O Si O O O O Si O Si O Si O O Si O O O Si O O O Si O Si Si Si Si Si O O O O O O O O O Si Si Si Si O Si O Si Hf O O O Hf Hf O O O O O O Hf Hf O O O O O O O O O O O O O O O Hf Hf O O Hf Hf O O Hf Hf O O O Hf O O Hf Hf Hf O Hf O O O O O Hf O O Hf Hf O Hf O O O O Hf Hf O O Hf Hf Th Th Mg O O O O Th O O Mg Mg O O O Th O Mg O O", "tags": "00010011011110000011101100110101000001010110010010111111110011111000000011221221212122212111122122222211211112222122112211212112221121111212111211111111111111111111", "positions_angstrom": [[3.497, 2.172, 6.365], [4.709, 10.22, 8.692], [0.591, 2.062, 8.727], [7.363, 2.551, 9.218], [2.102, 1.363, 6.375], [1.678, 7.81, 5.267], [0.888, 2.164, 10.308], [3.121, 1.036, 10.382], [9.574, 1.588, 8.383], [8.587, 0.677, 10.649], [7.013, 3.983, 9.797], [9.674, 5.017, 11.37], [5.773, 4.006, 10.869], [1.025, 2.388, 5.71], [9.637, 4.157, 6.458], [4.038, 8.484, 5.919], [7.383, 0.137, 8.334], [5.687, 0.768, 6.525], [4.665, 8.026, 10.986], [4.361, 4.579, 11.382], [10.384, 5.938, 10.227], [10.448, 8.305, 9.0], [4.562, 1.028, 9.667], [8.33, 4.438, 10.643], [1.365, 6.654, 7.648], [8.922, 6.267, 8.078], [8.388, 7.551, 10.525], [2.317, 7.802, 9.919], [2.509, 8.99, 6.025], [8.776, 8.512, 15.427], [2.26, 10.498, 5.5], [5.56, 1.151, 10.953], [4.19, 7.248, 8.296], [8.236, 1.189, 9.202], [9.948, 6.637, 5.732], [6.011, 10.142, 7.666], [7.526, 5.428, 6.038], [3.825, 7.206, 9.878], [5.747, 3.474, 6.44], [6.917, 7.322, 12.837], [4.978, 2.168, 6.979], [9.501, 0.317, 14.035], [0.235, 4.082, 12.111], [4.911, 2.234, 8.622], [9.001, 5.64, 6.587], [9.214, 8.664, 12.82], [5.216, 6.1, 6.4], [1.629, 1.094, 7.924], [10.214, 4.779, 16.24], [0.963, 3.523, 8.087], [8.381, 7.381, 12.171], [9.494, 7.033, 9.403], [4.9, 2.506, 14.953], [5.467, 0.792, 12.528], [9.721, 9.231, 14.341], [3.11, 3.442, 11.498], [3.812, 5.646, 10.313], [0.615, 6.139, 16.074], [6.573, 4.87, 8.493], [2.074, 9.091, 7.578], [8.602, 5.035, 16.222], [5.638, 2.029, 13.556], [9.148, 6.019, 12.562], [1.901, 6.509, 13.552], [2.192, 2.031, 11.252], [6.244, 4.941, 6.886], [4.938, 7.596, 6.928], [1.471, 7.997, 8.573], [6.199, 8.6, 7.2], [1.042, 6.544, 6.049], [1.518, 5.007, 5.765], [0.704, 3.779, 6.484], [9.815, 8.916, 19.502], [3.55, 6.004, 15.631], [6.359, 6.488, 21.918], [9.859, 3.965, 21.728], [6.247, 4.116, 19.592], [8.109, 5.372, 22.21], [8.105, 9.252, 23.664], [8.086, 10.377, 20.046], [6.359, 3.963, 21.726], [9.645, 2.119, 18.705], [2.859, 6.487, 21.919], [3.464, 8.852, 14.83], [4.608, 5.373, 22.21], [1.107, 0.125, 22.196], [8.112, 6.813, 23.73], [6.874, 2.632, 18.347], [9.858, 1.244, 21.91], [2.87, 10.384, 17.985], [8.178, 4.765, 20.011], [0.065, 4.519, 17.82], [6.145, 5.35, 17.945], [4.606, 9.253, 23.668], [4.609, 6.812, 23.733], [2.927, 5.184, 18.138], [6.356, 9.216, 21.714], [4.607, 3.999, 23.679], [9.859, 6.49, 21.908], [4.606, 1.557, 23.724], [9.859, 9.219, 21.712], [6.359, 7.962, 23.3], [4.411, 6.435, 17.494], [5.865, 7.004, 15.937], [2.859, 9.213, 21.714], [2.097, 7.424, 15.27], [10.017, 3.803, 19.681], [4.508, 10.396, 20.013], [3.344, 2.837, 14.589], [1.107, 5.373, 22.209], [9.859, 7.96, 23.295], [1.109, 3.999, 23.681], [1.108, 1.556, 23.727], [0.999, 1.148, 16.219], [2.859, 7.962, 23.301], [2.858, 1.24, 21.908], [1.216, 7.867, 19.754], [4.484, 1.193, 18.193], [9.858, 2.706, 23.308], [6.358, 2.706, 23.306], [6.279, 10.444, 18.018], [1.084, 1.192, 18.36], [8.107, 3.999, 23.682], [1.225, 2.631, 19.893], [2.857, 3.963, 21.725], [4.7, 7.968, 18.95], [4.686, 2.65, 19.618], [4.607, 0.124, 22.194], [1.104, 6.812, 23.73], [6.358, 1.24, 21.912], [8.118, 0.985, 18.012], [2.944, 3.762, 19.588], [8.108, 1.557, 23.728], [2.871, 9.011, 19.442], [9.801, 10.181, 17.985], [0.808, 9.029, 14.674], [1.102, 10.356, 19.955], [1.107, 9.252, 23.666], [1.162, 6.374, 18.339], [8.108, 0.126, 22.195], [2.534, 7.678, 17.486], [7.737, 8.018, 19.045], [6.283, 9.219, 19.624], [2.858, 2.706, 23.304], [1.886, 4.362, 13.563], [7.884, 7.149, 16.922], [7.274, 3.58, 16.622], [1.083, 5.184, 20.066], [4.402, 5.189, 12.894], [4.681, 1.312, 16.061], [2.798, 2.37, 18.017], [2.466, 0.484, 14.712], [1.769, 1.635, 12.766], [4.085, 0.016, 12.921], [5.199, 5.473, 14.698], [8.462, 0.024, 12.343], [8.255, 1.875, 16.265], [6.56, 10.123, 12.829], [9.887, 7.315, 18.154], [5.01, 8.356, 13.099], [0.15, 3.67, 15.161], [9.875, 1.788, 15.273], [5.742, 3.776, 15.462], [4.569, 5.152, 20.144]]}, "structure_after_r2SCAN": {"cell_angstrom": [10.5, 10.5, 29.0], "elements": "O O Si O Si O O O O O Si Si O O O O O O O Si O O Si O O O O O Si O O O O Si O Si O Si O O Si O O O Si O O O Si O Si Si Si Si Si O O O O O O O O O Si Si Si Si O Si O Si Hf O O O Hf Hf O O O O O O Hf Hf O O O O O O O O O O O O O O O Hf Hf O O Hf Hf O O Hf Hf O O O Hf O O Hf Hf Hf O Hf O O O O O Hf O O Hf Hf O Hf O O O O Hf Hf O O Hf Hf Th Th Mg O O O O Th O O Mg Mg O O O Th O Mg O O", "tags": "00010011011110000011101100110101000001010110010010111111110011111000000011221221212122212111122122222211211112222122112211212112221121111212111211111111111111111111", "positions_angstrom": [[3.497, 2.172, 6.365], [4.709, 10.22, 8.692], [0.591, 2.062, 8.727], [7.356, 2.538, 9.166], [2.102, 1.363, 6.375], [1.678, 7.81, 5.267], [0.892, 2.118, 10.295], [3.134, 0.959, 10.365], [9.574, 1.588, 8.383], [8.61, 0.715, 10.643], [7.043, 3.964, 9.761], [9.742, 4.947, 11.292], [5.804, 3.977, 10.831], [1.025, 2.388, 5.71], [9.637, 4.157, 6.458], [4.038, 8.484, 5.919], [7.383, 0.137, 8.334], [5.687, 0.768, 6.525], [4.694, 7.878, 10.973], [4.356, 4.511, 11.256], [10.424, 5.923, 10.184], [10.448, 8.305, 9.0], [4.566, 1.016, 9.642], [8.38, 4.387, 10.588], [1.365, 6.654, 7.648], [8.922, 6.267, 8.078], [8.376, 7.462, 10.514], [2.317, 7.782, 9.92], [2.509, 8.99, 6.025], [8.667, 8.535, 15.316], [2.26, 10.498, 5.5], [5.61, 1.096, 10.882], [4.19, 7.248, 8.296], [8.236, 1.189, 9.202], [9.948, 6.637, 5.732], [6.011, 10.142, 7.666], [7.526, 5.428, 6.038], [3.804, 7.139, 9.854], [5.747, 3.474, 6.44], [6.95, 7.138, 12.85], [4.978, 2.168, 6.979], [9.523, 0.211, 13.835], [0.336, 4.023, 11.988], [4.911, 2.234, 8.622], [9.001, 5.64, 6.587], [9.237, 8.514, 12.752], [5.216, 6.1, 6.4], [1.629, 1.094, 7.924], [10.164, 4.689, 15.903], [0.963, 3.523, 8.087], [8.391, 7.228, 12.145], [9.512, 7.016, 9.389], [4.925, 2.423, 14.751], [5.55, 0.709, 12.439], [9.689, 9.158, 14.243], [3.142, 3.349, 11.419], [3.758, 5.551, 10.192], [0.598, 6.019, 15.748], [6.573, 4.87, 8.493], [2.074, 9.091, 7.578], [8.556, 4.939, 15.85], [5.758, 1.98, 13.414], [9.207, 5.893, 12.526], [1.936, 6.54, 13.268], [2.197, 1.958, 11.208], [6.244, 4.941, 6.886], [4.938, 7.596, 6.928], [1.471, 7.997, 8.573], [6.199, 8.6, 7.2], [1.042, 6.544, 6.049], [1.518, 5.007, 5.765], [0.704, 3.779, 6.484], [9.753, 8.765, 19.151], [3.479, 5.849, 15.351], [6.305, 6.322, 21.554], [9.805, 3.799, 21.364], [6.216, 3.998, 19.231], [8.055, 5.207, 21.846], [8.05, 9.086, 23.3], [8.034, 10.246, 19.698], [6.305, 3.798, 21.362], [9.592, 1.975, 18.37], [2.804, 6.322, 21.555], [3.442, 8.776, 14.681], [4.554, 5.208, 21.846], [1.053, -0.04, 21.832], [8.058, 6.647, 23.366], [6.906, 2.523, 18.035], [9.804, 1.079, 21.546], [2.818, 10.242, 17.596], [8.134, 4.649, 19.672], [-0.03, 4.405, 17.485], [6.129, 5.276, 17.622], [4.552, 9.087, 23.304], [4.554, 6.646, 23.369], [2.85, 5.039, 17.796], [6.302, 9.05, 21.35], [4.553, 3.833, 23.315], [9.805, 6.325, 21.544], [4.552, 1.391, 23.36], [9.805, 9.053, 21.348], [6.305, 7.797, 22.936], [4.347, 6.302, 17.208], [5.751, 6.967, 15.633], [2.804, 9.048, 21.35], [2.062, 7.362, 15.006], [9.955, 3.656, 19.326], [4.447, 10.253, 19.66], [3.381, 2.742, 14.387], [1.053, 5.207, 21.845], [9.805, 7.795, 22.931], [1.055, 3.834, 23.317], [1.054, 1.391, 23.362], [0.911, 1.105, 15.968], [2.804, 7.796, 22.937], [2.803, 1.074, 21.544], [1.15, 7.721, 19.428], [4.442, 1.044, 17.889], [9.804, 2.541, 22.944], [6.304, 2.54, 22.942], [6.249, 10.322, 17.679], [1.018, 1.064, 18.035], [8.053, 3.833, 23.318], [1.167, 2.503, 19.545], [2.802, 3.798, 21.361], [4.671, 7.846, 18.615], [4.667, 2.532, 19.259], [4.552, -0.042, 21.83], [1.049, 6.646, 23.366], [6.304, 1.074, 21.548], [8.089, 0.842, 17.631], [2.895, 3.614, 19.227], [8.054, 1.391, 23.364], [2.801, 8.865, 19.061], [9.765, 10.042, 17.657], [0.756, 8.932, 14.616], [1.07, 10.201, 19.61], [1.053, 9.086, 23.302], [1.093, 6.237, 18.02], [8.054, -0.039, 21.831], [2.501, 7.548, 17.229], [7.694, 7.874, 18.754], [6.238, 9.094, 19.273], [2.804, 2.54, 22.94], [1.965, 4.369, 13.441], [7.792, 6.997, 16.645], [7.311, 3.447, 16.309], [1.018, 5.035, 19.717], [4.374, 5.143, 12.75], [4.72, 1.2, 15.821], [2.765, 2.22, 17.696], [2.478, 0.401, 14.578], [1.759, 1.53, 12.7], [4.163, -0.025, 12.876], [5.207, 5.369, 14.479], [8.496, -0.154, 12.206], [8.236, 1.758, 15.914], [6.622, 10.023, 12.736], [9.823, 7.179, 17.811], [5.06, 8.275, 13.064], [0.14, 3.582, 14.858], [9.868, 1.75, 14.922], [5.712, 3.707, 15.297], [4.516, 5.023, 19.771]]}, "run_times": ["melt and quench of 2 cells with the learned potential PET-MAD, 64 runs (164 atoms): 2,047 to 6,307 s each on 4 vCPUs (AMD EPYC, Intel Xeon).", "r²SCAN relaxation, 128 runs (164 atoms): 174 to 1,179 s each on 16 vCPUs (AMD EPYC, Intel Xeon).", "HSE06 single point, 4 runs (164 atoms): 700 to 747 s each on 16 vCPUs (AMD EPYC)."]}